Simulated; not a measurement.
{"subject": "Diffusion of B as an interstitial along the coincidence interface of RhAl(110) with O-terminated α-quartz SiO2(0001)", "series": ["Interstitials diffusing along the coincidence interface of RhAl(110) with O-terminated α-quartz SiO2(0001), in which the moving element changes", "Diffusion of B as an interstitial along interfaces of RhAl (CsCl type), in which the liner or cap changes"], "method": "Plane-wave PAW r²SCAN, at a cutoff of 540 eV, with no spin–orbit coupling, zero-point energy, tunnelling or entropy. The periodic cell has 224 sites and one defect, 8.4 Å from its images. Its size is fixed, as are the atoms at its second interface, 12.4 Å away through the RhAl and 11.0 Å on the other side. The perfect crystal's cell has 128 sites, and meshes that are about as dense. The perfect crystal's lowest form was also relaxed in r²SCAN in a cell of 432 sites. That changes its lowest energy by -0.13 eV in r²SCAN, and the segregation energies count from there. PBEsol and RPBE take r²SCAN's change. The perfect crystal's barriers are still the smaller cell's. A learned potential proposed the defect's forms and the hops between them, some of several atoms at once, from 4.5 Å into the RhAl, where heights are negative, to 1.0 Å beyond the interface. The guest wasn't tried on the sites of the SiO2 or inside that, where it may lie lower. An optimiser of ours then relaxed on r²SCAN's forces the forms that might be lowest, and the forms and saddles of the lowest routes, aiming at 0.03 eV/Å, on 3 k-points and with a Gaussian smearing of 0.25 eV. Those runs had no spin. For some lesser hop it found only a path that stays under the route's top, and no saddle. Hops in which atoms pass from site to site in a ring round the cell, or that take an antisite about half its width from the rest of the defect, were left out. Each relaxed hop was traced from end to end, in steps that move no atom by more than about 1 Å, so a short one may have no points but its ends and its top. No frequencies were calculated. Each energy is a single point on 21 k-points, with a search for lower electronic states, extrapolated from a smearing of 0.15 eV. There the program solves a few k-points and interpolates to the rest, and the search's trials take a coarser mesh. The other methods are such single points on r²SCAN's deciding structures, on 21 k-points, scaled to their own volume of RhAl: PBEsol (510 eV, lengths × 0.9977) and RPBE (510 eV, lengths × 1.0142). Lengths, charges and moments are r²SCAN's. A route is a chain of hops that carries B on without end, at least partly along the named direction, and its migration barrier is its highest point over that defect's lowest form. Each migration barrier counts from the lowest state in its own cell, so where the interface binds the mover it can have a higher one than the crystal and still carry more.", "known_errors": "In random cases without a gap, a second search, twice as hard and on another potential, changed the easiest direction's value by 0.03 eV on average (2% of the mean value), and by over 0.1 eV in 4 of 32, and the other direction's by 0.02 eV on average (1% of the mean value), and by over 0.1 eV in 3 of 32. In tests, mostly of metals' grain boundaries, a new search in a cell of about twice the area changed the easiest direction's value by 0.15 eV on average (8% of the mean value), and by over 0.1 eV in 7 of 12, and the other direction's by 0.13 eV on average (6% of the mean value), and by over 0.1 eV in 3 of 11. One ordered boundary or interface at 0 K isn't a real one, which is more disordered and has many routes. ", "lab_check": "This sort missed its lab check, of activation energies along wires' interfaces. Differences between liners or caps were off by 0.39 eV, or 128% of their measured size. Real liners and caps are often amorphous, and ours are crystals.", "clean_interface": {"method": "r²SCAN", "surface_cells_of_wire_and_partner": [10, 6], "angle_between_their_shortest_lattice_vectors_deg": 0.0, "wire_strain_percent": 0, "partner_principal_strains_percent": [0.9, -1.1], "wire_thickness_A": 12.4, "partner_thickness_A": 11.0, "wire_atoms_in_a_full_layer": 20, "wire_atoms_added_at_the_interface": 2, "wires_outer_layers": [{"atoms": 2, "spacing_from_the_partners_first_layer_A": 0.04}, {"atoms": 20, "spacing_from_the_partners_first_layer_A": 2.06}], "pairs_across_the_interface": {"Al-O": {"shortest_A": 1.72, "within_2.24_A": {"pairs_per_nm2": 12.8, "mean_A": 1.83}}, "Al-Si": {"shortest_A": 2.69, "within_2.78_A": {"pairs_per_nm2": 0.8, "mean_A": 2.69}}, "Rh-O": {"shortest_A": 2.26, "within_2.5_A": {"pairs_per_nm2": 2.4, "mean_A": 2.31}}, "Rh-Si": {"shortest_A": 3.27}}, "work_of_parting_one_layer_within_the_wire_J_m2": 3.95, "partner": "Every layer of it has distorted, by 0.22 to 1.19 Å.", "found_by": "learned potentials' searches over translations and the number of the wire's formula units, with the lowest forms relaxed in r²SCAN. The orientation and termination were chosen, and the interface was kept sharp.", "antisites": "The clean interface already has Rh on a site of the crystal's Al (1.0 Å from the plane). Sites here are named by their atoms in the clean cell. So a guest or vacancy in such an atom's place is really on the other sublattice, and its binding includes that antisite's removal, while the other element in its place restores the crystal's order."}, "doubts": ["Some of these results are doubtful; see the notes after them."], "in_the_perfect_crystal": [{"defect": "B as an interstitial", "searched": {"PET-MAD": {"starts": 23, "forms": 2, "paths": 13}, "r²SCAN": {"forms": 2, "paths": 1}}, "forms": [{"form": "A", "B": {"neighbours_A": {"Rh": [1.83, 1.83], "Al": [2.2, 2.2, 2.2, 2.2]}, "next_atom_beyond_those_A": 3.32, "Voronoi_volume_A3": 8.9, "Bader_charge_e": -0.86}, "over_the_lowest_form_eV": {"r²SCAN": 0.0}}, {"form": "B", "B": {"neighbours_A": {"Al": [1.94, 1.94], "Rh": [2.1, 2.1, 2.1, 2.1]}, "next_atom_beyond_those_A": 3.34, "Voronoi_volume_A3": 8.6, "Bader_charge_e": -1.17, "moment_muB": 0.25}, "over_the_lowest_form_eV": {"r²SCAN": 0.37}}], "main_hops": [{"hop": 1, "between_forms": ["B", "A"], "atoms_that_move_A": [["B", 1.49]], "B_at_the_top": {"neighbours_A": {"Al": [1.97, 1.97], "Rh": [1.99, 1.99, 2.35, 2.37]}, "next_atom_beyond_those_A": 2.84, "Voronoi_volume_A3": 9.0, "Bader_charge_e": -1.06, "moment_muB": 0.22}, "top_over_its_two_ends_eV": {"r²SCAN": [0.28, 0.65]}, "top_over_the_lowest_form_eV": {"r²SCAN": 0.65}}], "lowest_route_in_any_direction": {"hops_in_a_repeat": 2, "repeat_A": 2.98, "highest_hop": 1, "migration_barrier_eV": {"r²SCAN": 0.65, "PBEsol": 0.56, "RPBE": 0.59}}}], "structures": {"of": "B as an interstitial, at the interface, relaxed in r²SCAN", "cell_A": [[0.0, 8.4245, 0.0], [-14.8926, 0.0, 0.0], [0.5693, 0.2004, 23.4122]], "interface_at_z_A": 11.71, "symbols": "Rh Al Rh Al Rh Al Rh Al Rh Al Rh Al Rh Al Rh Al Rh Al Rh Al Si Si Si Si Si Si O O O O O O O O O O O O Rh Al Rh Al Rh Al Rh Al Rh Al Rh Al Rh Al Rh Al Rh Al Rh Al Rh Al Rh Al Rh Al Rh Al Rh Al Rh Al Rh Al Rh Al Rh Al Rh Al Rh Al Rh Al Rh Al Rh Al Rh Al Rh Al Rh Al Rh Al Rh Al Rh Al Rh Al Rh Al Rh Al Rh Al Rh Al Rh Al Rh Al Rh Al Rh Al Rh Al Rh Al Rh Al Rh Al Rh Al Rh Al Rh Al Rh Al Rh Al Rh Al Rh Al O O O O O O O O O O O O Si Si Si Si Si Si O O O O O O O O O O O O Si Si Si Si Si Si O O O O O O O O O O O O Si Si Si Si Si Si O O O O O O O O O O O O Si Si Si Si Si Si O O O O O O O O O O O O Al Rh B", "lowest_form_A": [[3.17, -7.26, 0.22], [4.72, -5.04, 0.03], [3.1, -3.17, 0.22], [5.04, -0.74, 22.9], [6.03, -7.34, 0.19], [8.15, -4.8, 23.32], [6.08, -2.98, 0.19], [8.23, -0.65, 23.36], [9.06, -7.19, 0.19], [11.28, -4.9, 23.24], [9.14, -3.03, 0.22], [10.59, -0.75, 0.02], [12.22, -7.29, 0.12], [14.21, -4.83, 23.27], [12.11, -3.0, 0.2], [14.55, -0.77, 22.61], [0.2, -7.35, 0.22], [2.4, -5.01, 22.83], [0.26, -3.02, 0.2], [1.74, -0.86, 0.12], [14.71, -5.63, 20.79], [9.77, -5.46, 20.76], [4.69, -5.9, 20.79], [12.27, -1.31, 20.73], [7.25, -1.42, 20.7], [2.27, -1.64, 20.82], [13.47, -5.75, 21.83], [8.57, -5.67, 21.83], [3.28, -5.98, 21.59], [11.27, -1.56, 21.98], [5.92, -1.59, 21.62], [0.87, -1.76, 21.62], [10.96, -4.73, 21.54], [5.82, -5.61, 21.92], [0.83, -4.96, 21.92], [8.46, -0.96, 21.65], [3.32, -1.21, 22.04], [13.46, -0.4, 21.31], [3.18, -5.09, 2.18], [4.65, -2.96, 2.16], [3.2, -0.87, 2.18], [4.66, -7.19, 2.17], [6.17, -5.06, 2.15], [7.63, -2.96, 2.12], [6.15, -0.86, 2.18], [7.61, -7.18, 2.13], [9.13, -5.07, 2.15], [10.63, -2.97, 2.15], [9.13, -0.84, 2.15], [10.64, -7.17, 2.08], [12.12, -5.1, 2.1], [13.6, -2.97, 2.11], [12.1, -0.84, 2.16], [13.61, -7.2, 2.14], [0.2, -5.07, 2.13], [1.69, -2.99, 2.19], [0.19, -0.9, 2.19], [1.68, -7.18, 2.17], [3.18, -2.97, 4.28], [4.68, -0.86, 4.24], [3.18, -7.18, 4.29], [4.66, -5.08, 4.22], [6.15, -2.97, 4.26], [7.63, -0.86, 4.21], [6.15, -7.16, 4.27], [7.65, -5.08, 4.21], [9.13, -2.96, 4.24], [10.63, -0.86, 4.2], [9.13, -7.18, 4.24], [10.62, -5.09, 4.18], [12.11, -2.99, 4.23], [13.6, -0.87, 4.21], [12.11, -7.17, 4.24], [13.61, -5.08, 4.18], [0.2, -2.98, 4.27], [1.69, -0.87, 4.22], [0.2, -7.19, 4.26], [1.69, -5.09, 4.22], [3.17, -0.87, 6.34], [4.66, -7.18, 6.4], [3.18, -5.08, 6.34], [4.66, -2.98, 6.39], [6.15, -0.86, 6.33], [7.64, -7.19, 6.37], [6.15, -5.07, 6.34], [7.62, -2.98, 6.35], [9.12, -0.87, 6.31], [10.61, -7.19, 6.35], [9.12, -5.09, 6.3], [10.62, -2.99, 6.32], [12.11, -0.88, 6.29], [13.6, -7.2, 6.35], [12.11, -5.09, 6.29], [13.61, -2.98, 6.34], [0.2, -0.87, 6.33], [1.69, -7.19, 6.38], [0.2, -5.09, 6.31], [1.69, -2.98, 6.39], [3.17, -7.18, 8.44], [4.67, -5.08, 8.49], [3.18, -2.99, 8.46], [4.65, -0.87, 8.45], [6.15, -7.19, 8.44], [7.64, -5.1, 8.43], [6.16, -2.97, 8.44], [7.62, -0.87, 8.45], [9.12, -7.23, 8.43], [10.6, -5.12, 8.4], [9.11, -3.0, 8.38], [10.61, -0.89, 8.37], [12.1, -7.22, 8.38], [13.59, -5.11, 8.38], [12.1, -2.99, 8.34], [13.63, -0.87, 8.45], [0.21, -7.21, 8.44], [1.67, -5.08, 8.44], [0.19, -2.98, 8.41], [1.67, -0.88, 8.47], [3.12, -5.18, 10.42], [4.71, -3.0, 10.74], [3.14, -0.9, 10.39], [4.64, -7.15, 10.69], [6.2, -5.16, 10.4], [7.64, -2.91, 10.64], [6.13, -0.92, 10.4], [7.76, -7.25, 10.96], [9.19, -5.16, 10.44], [10.62, -3.01, 10.5], [9.19, -0.92, 10.46], [10.77, -7.31, 10.73], [12.07, -5.06, 10.35], [13.52, -3.08, 10.84], [12.11, -1.0, 10.37], [13.21, -0.94, 12.54], [14.99, -5.06, 10.34], [1.67, -3.03, 10.77], [15.06, -1.03, 10.49], [1.58, -7.22, 10.74], [12.08, -4.86, 13.69], [7.61, -3.94, 12.15], [2.25, -3.94, 12.21], [9.47, -0.61, 13.47], [5.05, -8.14, 12.13], [14.79, -0.54, 13.08], [10.9, -7.04, 12.62], [7.34, -7.04, 12.68], [1.48, -6.95, 12.47], [9.77, -2.79, 12.93], [4.52, -2.76, 12.48], [13.4, -2.77, 12.71], [10.65, -8.05, 13.85], [6.12, -7.86, 13.34], [0.95, -7.88, 13.65], [8.51, -3.71, 13.45], [3.42, -3.59, 13.31], [13.2, -3.79, 13.98], [14.58, -4.5, 14.42], [9.42, -5.03, 13.94], [4.16, -4.89, 13.93], [12.06, -0.52, 14.11], [6.68, -0.83, 13.96], [2.2, -0.25, 14.33], [10.29, -7.2, 15.15], [5.33, -7.14, 14.56], [15.07, -7.06, 14.82], [7.74, -3.11, 14.72], [2.71, -2.83, 14.55], [12.71, -2.84, 15.2], [14.67, -5.68, 15.52], [9.61, -5.77, 15.44], [4.6, -5.84, 15.16], [12.19, -1.39, 15.58], [7.04, -1.72, 15.24], [2.23, -1.51, 15.33], [13.21, -5.83, 16.2], [8.15, -5.92, 16.03], [3.27, -6.19, 16.01], [10.7, -1.41, 16.14], [5.7, -2.06, 16.05], [0.75, -1.7, 15.98], [10.64, -5.0, 16.4], [5.64, -5.15, 16.2], [0.86, -5.29, 16.65], [8.1, -0.99, 16.23], [3.23, -1.22, 16.56], [13.25, -0.7, 16.55], [12.02, -5.39, 17.2], [6.98, -5.4, 17.04], [2.35, -5.58, 17.18], [9.44, -1.11, 17.13], [4.71, -1.42, 17.16], [14.68, -1.18, 17.17], [12.43, -4.05, 17.99], [7.45, -4.0, 17.68], [2.94, -4.19, 17.76], [9.69, -8.15, 17.91], [5.24, 0.03, 17.61], [15.26, 0.1, 17.93], [11.78, -6.62, 18.21], [6.83, -6.46, 18.23], [2.31, -6.63, 18.41], [9.36, -2.33, 18.18], [4.66, -2.38, 18.46], [14.47, -2.4, 18.2], [10.81, -7.67, 18.97], [6.04, -7.74, 18.84], [1.33, -7.71, 19.08], [8.43, -3.47, 18.85], [3.75, -3.58, 19.01], [13.54, -3.45, 18.99], [14.47, -4.65, 19.55], [9.35, -4.66, 19.41], [4.67, -4.7, 19.7], [11.62, -0.56, 19.45], [7.06, -0.38, 19.48], [2.22, -0.46, 19.73], [10.17, -6.95, 20.25], [5.02, -7.27, 20.01], [15.33, -7.0, 20.23], [7.56, -2.87, 20.05], [2.71, -3.01, 20.12], [12.81, -2.74, 20.23], [10.89, -5.24, 12.53], [13.55, -7.23, 10.7], [9.51, -1.49, 12.41]], "top_of_the_easiest_route_A": [[3.17, -7.26, 0.22], [4.72, -5.04, 0.03], [3.1, -3.17, 0.22], [5.04, -0.74, 22.9], [6.03, -7.34, 0.19], [8.15, -4.8, 23.32], [6.08, -2.98, 0.19], [8.23, -0.65, 23.36], [9.06, -7.19, 0.19], [11.28, -4.9, 23.24], [9.14, -3.03, 0.22], [10.59, -0.75, 0.02], [12.22, -7.29, 0.12], [14.21, -4.83, 23.27], [12.11, -3.0, 0.2], [14.55, -0.77, 22.61], [0.2, -7.35, 0.22], [2.4, -5.01, 22.83], [0.26, -3.02, 0.2], [1.74, -0.86, 0.12], [14.71, -5.63, 20.79], [9.77, -5.46, 20.76], [4.69, -5.9, 20.79], [12.27, -1.31, 20.73], [7.25, -1.42, 20.7], [2.27, -1.64, 20.82], [13.47, -5.75, 21.83], [8.57, -5.67, 21.83], [3.28, -5.98, 21.59], [11.27, -1.56, 21.98], [5.92, -1.59, 21.62], [0.87, -1.76, 21.62], [10.96, -4.73, 21.54], [5.82, -5.61, 21.92], [0.83, -4.96, 21.92], [8.46, -0.96, 21.65], [3.32, -1.21, 22.04], [13.46, -0.4, 21.31], [3.19, -5.09, 2.19], [4.66, -2.96, 2.16], [3.21, -0.87, 2.18], [4.67, -7.19, 2.17], [6.18, -5.06, 2.15], [7.64, -2.96, 2.12], [6.16, -0.86, 2.18], [7.62, -7.18, 2.13], [9.14, -5.07, 2.14], [10.64, -2.97, 2.14], [9.14, -0.84, 2.14], [10.64, -7.17, 2.08], [12.14, -5.1, 2.1], [13.61, -2.97, 2.11], [12.12, -0.84, 2.15], [13.62, -7.2, 2.14], [0.21, -5.07, 2.12], [1.7, -2.99, 2.19], [0.2, -0.9, 2.19], [1.7, -7.18, 2.17], [3.19, -2.97, 4.28], [4.69, -0.87, 4.24], [3.19, -7.18, 4.29], [4.67, -5.08, 4.22], [6.17, -2.97, 4.26], [7.64, -0.86, 4.2], [6.16, -7.16, 4.27], [7.67, -5.07, 4.21], [9.14, -2.96, 4.23], [10.65, -0.86, 4.18], [9.15, -7.18, 4.22], [10.64, -5.08, 4.17], [12.14, -2.98, 4.22], [13.62, -0.87, 4.21], [12.13, -7.17, 4.23], [13.63, -5.08, 4.17], [0.21, -2.98, 4.27], [1.71, -0.87, 4.22], [0.22, -7.19, 4.26], [1.7, -5.08, 4.22], [3.2, -0.87, 6.35], [4.69, -7.19, 6.4], [3.2, -5.08, 6.34], [4.68, -2.98, 6.38], [6.17, -0.87, 6.33], [7.67, -7.18, 6.36], [6.17, -5.07, 6.34], [7.66, -2.98, 6.35], [9.14, -0.88, 6.27], [10.63, -7.19, 6.32], [9.15, -5.07, 6.28], [10.65, -2.98, 6.32], [12.14, -0.88, 6.28], [13.62, -7.2, 6.35], [12.14, -5.08, 6.27], [13.62, -2.98, 6.36], [0.23, -0.87, 6.33], [1.71, -7.19, 6.39], [0.22, -5.08, 6.32], [1.71, -2.98, 6.39], [3.21, -7.18, 8.44], [4.69, -5.09, 8.46], [3.21, -2.99, 8.47], [4.69, -0.87, 8.48], [6.18, -7.21, 8.45], [7.67, -5.12, 8.41], [6.18, -2.96, 8.44], [7.64, -0.87, 8.4], [9.16, -7.21, 8.35], [10.68, -5.1, 8.35], [9.17, -2.98, 8.36], [10.63, -0.89, 8.32], [12.14, -7.22, 8.38], [13.61, -5.11, 8.39], [12.12, -2.99, 8.38], [13.66, -0.86, 8.44], [0.23, -7.21, 8.44], [1.7, -5.08, 8.44], [0.22, -2.98, 8.42], [1.7, -0.88, 8.48], [3.18, -5.19, 10.41], [4.78, -2.98, 10.74], [3.18, -0.89, 10.41], [4.67, -7.18, 10.7], [6.2, -5.11, 10.4], [7.72, -3.15, 10.52], [6.27, -0.92, 10.48], [7.8, -7.08, 11.04], [9.28, -5.14, 10.34], [10.6, -2.91, 10.84], [9.12, -0.81, 10.34], [10.78, -7.29, 10.78], [12.1, -5.06, 10.38], [13.55, -3.05, 10.79], [12.1, -0.97, 10.33], [13.08, -0.96, 12.55], [15.02, -5.05, 10.34], [1.7, -3.02, 10.74], [15.08, -1.01, 10.5], [1.61, -7.22, 10.72], [12.18, -5.11, 13.39], [7.91, -2.68, 12.46], [2.3, -3.95, 12.17], [9.38, -1.12, 13.57], [5.1, -8.1, 12.18], [14.65, -0.49, 13.06], [10.53, -7.15, 12.62], [7.36, -6.96, 12.76], [1.4, -6.94, 12.44], [10.42, -3.22, 12.69], [4.53, -2.71, 12.47], [13.36, -2.8, 12.66], [10.36, -8.26, 13.8], [6.13, -7.78, 13.41], [0.86, -7.87, 13.62], [9.1, -2.96, 13.67], [3.44, -3.56, 13.28], [13.09, -3.89, 13.86], [14.49, -4.45, 14.44], [9.42, -4.8, 14.07], [4.19, -4.84, 13.93], [11.9, -0.57, 14.07], [6.71, -0.73, 14.07], [2.11, -0.26, 14.27], [9.97, -7.3, 15.03], [5.31, -7.08, 14.61], [15.05, -7.03, 14.81], [8.1, -2.85, 14.96], [2.68, -2.82, 14.5], [12.38, -2.98, 15.04], [14.6, -5.66, 15.51], [9.49, -5.79, 15.42], [4.56, -5.78, 15.18], [12.06, -1.49, 15.51], [7.13, -1.59, 15.37], [2.22, -1.5, 15.29], [13.14, -5.87, 16.18], [8.02, -5.9, 16.03], [3.19, -6.14, 15.97], [10.61, -1.41, 16.16], [5.77, -2.06, 16.08], [0.77, -1.72, 15.99], [10.58, -5.19, 16.44], [5.54, -5.09, 16.28], [0.78, -5.26, 16.65], [8.03, -0.75, 16.42], [3.28, -1.2, 16.46], [13.22, -0.87, 16.42], [11.99, -5.43, 17.21], [6.92, -5.37, 17.07], [2.27, -5.58, 17.17], [9.41, -1.03, 17.21], [4.72, -1.42, 17.13], [14.64, -1.24, 17.13], [12.39, -4.05, 17.95], [7.43, -3.98, 17.71], [2.86, -4.21, 17.79], [9.75, -8.07, 17.94], [5.22, 0.02, 17.63], [15.15, 0.07, 17.93], [11.88, -6.61, 18.31], [6.78, -6.45, 18.26], [2.24, -6.69, 18.34], [9.33, -2.28, 18.22], [4.61, -2.39, 18.43], [14.45, -2.44, 18.18], [10.87, -7.64, 19.02], [6.03, -7.74, 18.85], [1.26, -7.75, 19.05], [8.43, -3.46, 18.86], [3.72, -3.6, 19.01], [13.5, -3.47, 18.98], [14.44, -4.66, 19.54], [9.35, -4.66, 19.41], [4.66, -4.71, 19.69], [11.63, -0.57, 19.45], [7.06, -0.38, 19.48], [2.17, -0.49, 19.7], [10.19, -6.96, 20.29], [5.0, -7.29, 20.02], [15.32, -7.01, 20.22], [7.56, -2.88, 20.08], [2.72, -3.02, 20.15], [12.79, -2.75, 20.21], [10.59, -5.16, 12.64], [13.53, -7.21, 10.68], [8.22, -1.43, 11.95]]}, "notes_on_the_results": {"doubts": ["For B as an interstitial, at the interface: the host can rebuild around it into a structure that is 0.19 eV lower in r²SCAN, at the relaxations' settings. That was set aside, so its forms here are only metastable, and a route through rebuilt ones might have a lower top.", "For B as an interstitial, at the interface: its route along [001] passes a form with an atom on another element's site, and such routes weren't sought systematically.", "For B as an interstitial, at the interface: its route along [1-10] passes a form with an atom on another element's site, and such routes weren't sought systematically.", "For B as an interstitial, at the interface: its lowest form also has O of the clean cell over 0.7 Å from any site, as when the guest pushes an atom aside or takes its place, or the other material flexes. The relaxed hops of its routes don't pass that form, so its barriers assume equilibrium between the forms, and leaving it may take more.", "The migration barrier along [001] may be too high, as a route that might be lower wasn't finished."]}, "run_times": ["search for forms and paths on the learned potential PET-MAD (225 atoms): 15,094 s on 16 vCPUs (AMD EPYC 9755).", "r²SCAN relaxations of forms, paths and saddles in the DFT code, 11 runs (225 atoms): 18 to 360 s each on one H100.", "force constants on the learned potential PET-MAD, from which DFT's optimiser starts, 9 runs (225 atoms): 88 to 697 s each on 8 vCPUs (AMD EPYC 9755).", "search for forms and paths on the learned potential PET-MAD, 10 runs (129 to 225 atoms): 2 to 4,947 s each on 8 vCPUs (AMD EPYC 9755, Intel Xeon).", "r²SCAN single point, with a search for lower electronic states, in the DFT code, 24 runs (129 to 433 atoms): 29 to 142 s each on one H100.", "PBEsol stresses of the perfect crystal, for its lattice, in the DFT code (2 atoms): 10 s on 16 vCPUs (AMD EPYC).", "PBEsol single point, with a search for lower electronic states, in the DFT code, 6 runs (129 to 225 atoms): 23 to 49 s each on one H100.", "RPBE stresses of the perfect crystal, for its lattice, in the DFT code (2 atoms): 8 s on 16 vCPUs (AMD EPYC).", "RPBE single point, with a search for lower electronic states, in the DFT code, 7 runs (129 to 225 atoms): 22 to 37 s each on one H100.", "PBEsol single point, with a search for lower electronic states, in the DFT code, 2 runs (128 to 224 atoms): 127 to 582 s each on 16 vCPUs (AMD EPYC).", "RPBE single point, with a search for lower electronic states, in the DFT code, in which at least one calculation stopped for want of memory (224 atoms): 576 s on 16 vCPUs (AMD EPYC).", "r²SCAN relaxations of forms, paths and saddles in the DFT code, 3 runs (129 atoms): 283 to 660 s each on 8 vCPUs (AMD EPYC 9755).", "r²SCAN single point, with a search for lower electronic states, in the DFT code (128 atoms): 35 s on one H200.", "RPBE single point, with a search for lower electronic states, in the DFT code (128 atoms): 123 s on 16 vCPUs (AMD EPYC).", "r²SCAN relaxation (129 atoms): 87 s on 8 vCPUs (AMD EPYC).", "r²SCAN single point, with a search for lower electronic states, in the DFT code (128 atoms): 207 s on 16 vCPUs (AMD EPYC).", "r²SCAN relaxation (433 atoms): 17 s on one H100."]}